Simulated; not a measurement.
{"formula": "RbNa2AgBr4", "space_group": "Cmcm", "property": "refractive index and optical absorption", "method": {"name": "r²SCAN+rVV10 by independent particles, moved to HSE06's gap, without excitons, local fields, phonons or spin–orbit coupling", "program": "dft", "known_error": "In our tests on 54 crystals with direct gaps over 1.2 eV, it missed the refractive index measured below the gap by 3% on average, while Abbe numbers were about a quarter too high, and absorption near the edge was often only half the measured."}, "notes": ["The onsets rest on HSE06's gap, which is too narrow in such halides, and leave out excitons, which lower a real edge and so take back part of that error. In our tests on five, that gap lay from 1.5 eV under the measured edge of absorption to 0.3 above it.", "The remaining notes are on the crystal's structure and ground state.", "r²SCAN+rVV10 puts Cu's and Ag's filled d levels too high, so such a compound's gap is typically 1 to 2 eV too narrow, and can close."], "caution": "Some of these results are doubtful; see the notes after them.", "values": {"refractive_index_at_long_wavelengths": 1.75, "electronic_permittivity": 3.05, "refractive_index_at_589_nm": 1.78, "refractive_index_at_589_nm_by_polarisation": {"along a": 1.79, "along b": 1.78, "along c": 1.77}, "birefringence_at_long_wavelengths": 0.011, "birefringence_at_589_nm": 0.013, "abbe_number": 30, "onset_of_direct_absorption_at_1_per_μm_eV": 4.21, "onset_above_band_gap_eV": 0.05, "onset_of_direct_absorption_at_10_per_μm_eV": 5.07, "direct_absorption_at_589_nm_per_μm": 0, "efficiency_of_an_ideal_solar_cell_0.5_μm_thick_by_direct_absorption_percent": 0.0}, "structure": {"cell": {"a": 4.37, "b": 14.642, "c": 14.771}, "sites": [["Rb", "4c", 0, 0.1282, 0.25], ["Na", "8f", 0, 0.3759, 0.0528], ["Ag", "4c", 0, 0.8512, 0.25], ["Br", "4a", 0, 0, 0], ["Br", "4c", 0, 0.4544, 0.25], ["Br", "8f", 0, 0.2599, 0.6083]], "relaxed_in": "r²SCAN+rVV10", "starting_structure": "a calculated one from the Alexandria database"}, "ground_state": {"method": "r²SCAN+rVV10", "program": "dft", "energy_above_hull_meV_per_atom": 35, "magnetic_order": "none"}, "notes_on_the_results": {"notes": ["Every transition is moved up by 0.76 eV, which makes the least direct gap 4.16 eV, as in HSE06. That is also its band gap.", "The transition across r²SCAN+rVV10's least direct gap, at Γ, is allowed: its Kane energy 2|p|²/m is 2.74 eV, as a mean over polarisations (4.8 along a, 0.00 along b and 3.4 along c). That is summed over the 2 transitions within about 0.03 eV of the lowest.", "Some polarisation reaches 1 per μm at 4.18 eV, and at 4.43 eV all of them do, a spread of 0.25 eV. By axis, it is first reached at 4.19 eV along a, 4.43 eV along b and 4.18 eV along c.", "Up to 11 eV, the mean ε₂, smoothed by 0.1 eV, has peaks of 1.1 at 5.3 eV, 4.3 at 7.7 eV and 4.8 at 9.1 eV.", "Spin–orbit coupling, which is left out, narrows the band gap by 0.07 eV, and may move the onsets by as much."]}, "run_times": {"this_property": ["HSE06 single point with band energies (16 atoms, 12 k-points, bands at 3 k-points): 17 s on 16 vCPUs (Intel Xeon).", "r²SCAN+rVV10 single point with independent-particle optics (16 atoms, 48 k-points, 24-point k-mesh for the optics, 157 bands, k·p interpolation between the k-points): 64 s on 4 vCPUs (AMD EPYC).", "r²SCAN+rVV10 single point with independent-particle optics (16 atoms, 48 k-points, 1 k-point for the optics, 35 empty bands): 32 s on 4 vCPUs (AMD EPYC).", "Together these used 11 vCPU-minutes."]}}